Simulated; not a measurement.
{"stack_from_the_bottom_up": "Rh(111) | about 7.5 C atoms per nm² | Rh(111)", "subject": "The electrical resistance and the adhesion of a join that holds foreign atoms, such as an etch, a precursor or the air leaves, as at the floor of a via in a chip's wiring.", "series": ["Conductors on both sides of about 7.5 C atoms per nm² (what changes is the conductor)", "Rh(111) | about 7.5 C atoms per nm² | another conductor (what changes is that conductor, and with it the match of the lattices)", "C between two crystals of Rh(111) (what changes is its amount)", "About 7.5 foreign atoms per nm² between two crystals of Rh(111) (what changes is their element)"], "method": {"structure": "Plane-wave PAW r²SCAN in our DFT code, at 0 K, with a smooth cutoff centred on 450 eV and no spin–orbit coupling. The slab has 94 atoms and 56 Å², with vacuum beyond it and a dipole correction. Its crystals share one plane lattice, at which each bulk was relaxed along the normal. Each lead's outer planes keep that bulk's spacing, and the upper ones move as one block. The rest was relaxed with 16 k-points in the plane and 0.2 eV of Gaussian smearing, without spin.", "search": "The learned potentials PET-MAD-XS and PET-MAD proposed forms, in 855 relaxations and short anneals. Those varied each crystal's translation and twin, the foreign atoms' places, and the number of each lead's atoms at its face (by whole formula units), which come from or go to its bulk. 2 of 4 independent searches ended within 0.01 J/m² of PET-MAD's lowest. r²SCAN relaxed 13 forms, and the lowest that kept both leads' crystals whole is given. The faces, their orientation and the repeat were chosen, and the foreign atoms were kept at the join and from forming a gas's molecules, so their loss wasn't tried.", "resistance": "Landauer transmission at zero bias between two semi-infinite perfect crystals, from plane-wave PAW DFT in our DFT code, in r²SCAN, PBEsol and LAK (the meta-GGA of Lebeda, Aschebrock and Kümmel), all on one structure. The junction's potential comes from a slab of 184 atoms, with about 15 Å or more of each crystal, k-points that span 38 Å or more, a Gaussian smearing of 0.1 eV and no search for lower electronic states. Each crystal's potential comes from a bulk run of its own. The plane waves fade out smoothly around 450 eV in r²SCAN, 390 eV in PBEsol and 570 eV in LAK. The conductance per area, G, is averaged over the electrons' energies at 300 K, with the atoms at rest, and is summed over 100 inequivalent k-points in r²SCAN, on a fixed mesh of 14×14. With G₁ and G₂ the perfect crystals' ballistic conductances, the specific resistance is 1/G − (1/G₁ + 1/G₂)/2, a formula that takes the arriving electrons' directions to be randomised. 1 fΩ m² is 10⁻¹⁵ Ω m².", "adhesion": "The work of separation is the least that was found for a cut at the join, with the foreign atoms free to take any place on either face, so a fast crack may need more. The leads' atoms only relax after each such move, though that can rebuild a face. None comes from or goes to the bulk on parting, so the faces keep any vacancies of the join. The potentials relaxed 1,046 partings, and r²SCAN their best 6. Those came from two independent searches, whose works agreed within 0.01 J/m². They tried other places for the foreign atoms only in cuts that ran among them or within about a plane of the nearest, though then from any depth, and only relaxed the other cuts. Each half keeps the stack's plane lattice, and was shaken and relaxed by r²SCAN, with no other search for reconstructions. The energies are single points with 28 k-points and 0.15 eV of smearing, extrapolated to none, each with a search for lower electronic states, which tries other magnetic orders in r²SCAN only. PBEsol and RPBE use r²SCAN's structures, scaled evenly to their own mean volume of the two leads."}, "checks_and_errors": {"resistance": "This method missed its lab check. On sharp joins of 27 pairs of elemental metals, the main method differed from the resistances measured in cold, mostly sputtered multilayers by a factor of 1.8 on average, with 16 too high, and several off by over threefold. A magnet counted by a quarter of the sum of its two spins' resistances. Without the 4 pairs that mix most in those samples the mean factor was 1.6. Where two pairs' measurements differ by over 75%, it ordered them rightly 83% of the time. Through a layer of h-BN it was many orders of magnitude under the one measurement, whose transferred sheet may not have been in clean contact. We found no usable measurement for a conducting liner, a residue or a compound's join. As a second code, SIESTA with TBtrans repeated 88 of our smaller junctions in PBEsol, on the same structures and by the same formula. Of those, 53 had a liner or residue, and 81 were drawn at random. It gave no result on 2 more. It hadn't finished 2 more. Our DFT code's whole resistance differed from SIESTA's by a median 1.9%, and by at most 17%.", "adhesion": "Works of adhesion missed our lab check, on 12 similar pairs, nearly all with Cu. Clean cells at 0 K differed from the measurements, most of which were made hot, by 99% of their size on average (10 too high).", "our_tests_of_these_stacks": "In 12 stacks, longer leads with refined k-points moved the resistance by under 4%, but by 9% through graphene. In eight, denser k-points moved the work by under 1%. The structure is far less sure. Nearly tied forms have differed twofold in resistance. In ten such joins a repeat of 1.6 to 2 times the area, with nearly the same amount, changed the resistance by a median 11% and by up to 33%. It changed the work by a median 11% and by up to 43%, except that the weakest join's doubled. Those changes include any misses of the searches. In 12 drawn at random, a search of twice the effort from another seed ended over 0.01 J/m² lower twice and higher twice, by up to 0.09 J/m² (about 4% of a typical work). ", "limits": "A join with foreign atoms is in the lowest form that was found with the conductors' faces free to rearrange, and not as a process would leave it. Leads of one conductor are aligned or twinned, so their clean join has no ordinary grain boundary and little or no resistance, whereas two conductors' has its own. The repeat is too small for wide islands. Semilocal functionals can make an oxide or a halide conduct too well."}, "layers_in_r²SCAN": {"lower Rh": {"crystal": "fcc", "surface_cells": 9, "principal_strains_in_the_plane_percent": [0.0, 0.0], "strain_along_the_normal_percent": 0.0}, "C": {"atoms": {"C": 4}, "atoms_per_nm2": 7.1, "range_of_their_heights_A": 2.46}, "upper Rh": {"crystal": "fcc", "surface_cells": 9, "principal_strains_in_the_plane_percent": [0.0, 0.0], "strain_along_the_normal_percent": 0.0, "least_angle_between_its_closest_rows_and_those_of_the_crystal_below_deg": 0, "orientation": "the lower lead's, turned by 180° about the normal"}, "the_conductor's_atoms_at_the_join_beyond_two_perfect_faces": 0}, "resistance": {"by_method": {"r²SCAN": {"specific_resistance_fOhm_m2": 0.38, "conductance_per_fOhm_m2": 1.19, "perfect_crystal's_ballistic_conductance_per_fOhm_m2": 2.17, "percent_of_channels_reflected": 45.2, "change_in_the_resistance_on_every_other_k_point_percent": 0.5}, "PBEsol": {"specific_resistance_fOhm_m2": 0.378, "conductance_per_fOhm_m2": 1.191, "perfect_crystal's_ballistic_conductance_per_fOhm_m2": 2.17, "percent_of_channels_reflected": 45.0, "change_in_the_resistance_on_every_other_k_point_percent": 0.8}, "LAK": {"specific_resistance_fOhm_m2": 0.384, "conductance_per_fOhm_m2": 1.197, "perfect_crystal's_ballistic_conductance_per_fOhm_m2": 2.22, "percent_of_channels_reflected": 46.0, "change_in_the_resistance_on_every_other_k_point_percent": 1.1}}, "range_across_methods_as_percent_of_their_mean": 1.7, "what_it_adds_to_a_via_of_10_by_10_nm_in_r²SCAN_ohm": 3.8}, "adhesion": {"the weakest cut": {"work_of_separation_J_m2": {"r²SCAN": 3.78, "PBEsol": 4.25, "RPBE": 3.02}, "C_atoms_on_each_half": {"lower": 2, "upper": 2}, "outer_layers_of_each_relaxed_half_ending_at_its_face": {"lower": "9 Rh / 9 Rh / 2 C", "upper": "9 Rh / 9 Rh / 2 C"}, "work_functions_of_the_parted_faces_in_r²SCAN_eV": {"lower half": 5.53, "upper half": 5.53}}}, "other_low_forms": [{"r²SCAN_energy_over_the_given_form_J_m2": 0.009, "r²SCAN_specific_resistance_fOhm_m2": 0.369}, {"upper_lead's_orientation": "turned by 180° about the normal from the given form's", "r²SCAN_energy_over_the_given_form_J_m2": 0.05, "r²SCAN_specific_resistance_fOhm_m2": 0.292}], "with_copper_for_comparison": {"Cu(111) | about 7.5 C atoms per nm² | Cu(111)": {"specific_resistance_fOhm_m2": {"r²SCAN": 0.567, "PBEsol": 0.557, "LAK": 0.581}, "work_of_separation_J_m2": {"r²SCAN": 2.4, "PBEsol": 2.69, "RPBE": 1.56}}}, "bonds_and_charges_in_r²SCAN": {"C": {"its_atoms": {"C": {"atoms": 4, "mean_bader_charge_e": -0.6, "mean_hirshfeld_moment_muB": 0.0}}, "their_neighbours": {"C-C": {"shortest_A": 3.61}, "C-Rh": {"shortest_A": 1.99, "within_2.62_A": {"for_each_atom": 6.0, "mean_A": 2.01}}}, "the_leads'_atoms_within_its_range_of_heights": {"Rh": {"atoms": 9, "mean_bader_charge_e": 0.13, "mean_hirshfeld_moment_muB": -0.03}}, "the_leads'_atoms_that_it_touches_beyond_that_range": {"Rh": {"atoms": 12, "mean_bader_charge_e": 0.1, "mean_hirshfeld_moment_muB": -0.04}}}, "the leads' deeper relaxed planes": {"lower Rh": {"Rh": {"atoms": 12, "mean_bader_charge_e": 0.0, "mean_hirshfeld_moment_muB": -0.1}}, "upper Rh": {"Rh": {"atoms": 18, "mean_bader_charge_e": 0.0, "mean_hirshfeld_moment_muB": 0.06}}}, "net_bader_charge_e_per_nm2": {"C": -4.2}}, "notes": ["From the bottom up, the repeat's layers of atoms around the C are 9 Rh / 9 Rh / 2 C / 9 Rh / 2 C / 9 Rh / 9 Rh, with 2.2, 1.2, 1.2, 1.2, 1.2 and 2.2 Å between their mean heights. The plane there that the fewest bonds between the leads' atoms cross has 72% as many as in the lower crystal, counting a bond as fading from 2.77 to 3.09 Å.", "r²SCAN found moments of up to 0.4 μB in the stack, 0.6 μB in the lower half and 0.4 μB in the upper half, counting the slab's far faces. The other methods' single points lost them, so those moments may be an artefact of r²SCAN."], "structure": {"about": "The relaxed slab. Its first 18 atoms and its next 18 are perfect crystal, which the lower and the upper lead continue.", "cell_A": [[8.0623, 0.0, 0.0], [-4.0312, 6.9822, 0.0], [0.0, 0.0, 34.0]], "atoms_A": [["Rh", 2.687, 3.103, 8.694], ["Rh", 1.344, 5.431, 8.694], ["Rh", 4.031, 0.776, 8.694], ["Rh", 5.375, 3.103, 8.694], ["Rh", 4.031, 5.431, 8.694], ["Rh", 6.719, 0.776, 8.694], ["Rh", 0.0, 3.103, 8.694], ["Rh", -1.344, 5.431, 8.694], ["Rh", 1.344, 0.776, 8.694], ["Rh", 1.344, 3.879, 6.5], ["Rh", 0.0, 6.206, 6.5], ["Rh", 2.687, 1.552, 6.5], ["Rh", 4.031, 3.879, 6.5], ["Rh", 2.687, 6.206, 6.5], ["Rh", 5.375, 1.552, 6.5], ["Rh", -1.344, 3.879, 6.5], ["Rh", -2.687, 6.206, 6.5], ["Rh", 0.0, 1.552, 6.5], ["Rh", 2.704, 1.555, 24.431], ["Rh", 0.016, 6.21, 24.431], ["Rh", 1.36, 3.882, 24.431], ["Rh", 0.016, 1.555, 24.431], ["Rh", -2.671, 6.21, 24.431], ["Rh", -1.327, 3.882, 24.431], ["Rh", 5.391, 1.555, 24.431], ["Rh", 2.704, 6.21, 24.431], ["Rh", 4.047, 3.882, 24.431], ["Rh", 1.36, 2.331, 26.626], ["Rh", 2.704, 0.003, 26.626], ["Rh", 0.016, 4.658, 26.626], ["Rh", -1.327, 2.331, 26.626], ["Rh", 0.016, 0.003, 26.626], ["Rh", -2.671, 4.658, 26.626], ["Rh", 4.047, 2.331, 26.626], ["Rh", 5.391, 0.003, 26.626], ["Rh", 2.704, 4.658, 26.626], ["Rh", 6.767, 0.852, 15.509], ["Rh", 5.403, 3.11, 15.55], ["Rh", 4.04, 5.513, 15.465], ["Rh", 1.315, 0.851, 15.418], ["Rh", 0.008, 3.088, 15.46], ["Rh", -1.297, 5.398, 15.476], ["Rh", 4.038, 0.883, 15.464], ["Rh", 2.678, 3.112, 15.377], ["Rh", 1.313, 5.397, 15.451], ["Rh", 5.379, 1.599, 13.047], ["Rh", 3.961, 3.834, 13.052], ["Rh", 2.73, 6.191, 13.036], ["Rh", 0.013, 1.566, 13.122], ["Rh", -1.281, 3.843, 13.07], ["Rh", -2.684, 6.276, 13.057], ["Rh", 2.665, 1.551, 13.087], ["Rh", 1.333, 3.851, 13.119], ["Rh", -0.026, 6.192, 13.04], ["Rh", 4.027, 2.314, 10.861], ["Rh", 2.68, 4.655, 10.86], ["Rh", 5.375, -0.001, 10.827], ["Rh", -1.342, 2.321, 10.851], ["Rh", -2.687, 4.652, 10.845], ["Rh", -0.003, 0.006, 10.864], ["Rh", 1.342, 2.325, 10.88], ["Rh", 0.006, 4.652, 10.867], ["Rh", 2.693, -0.003, 10.845], ["Rh", 2.699, 6.278, 17.874], ["Rh", 4.116, 3.836, 17.876], ["Rh", 5.412, 1.552, 17.844], ["Rh", 0.044, 6.196, 17.89], ["Rh", 1.296, 3.846, 17.858], ["Rh", 2.7, 1.601, 17.882], ["Rh", -2.715, 6.194, 17.892], ["Rh", -1.316, 3.853, 17.809], ["Rh", 0.003, 1.568, 17.807], ["Rh", 5.386, 0.002, 20.078], ["Rh", 2.703, 4.656, 20.075], ["Rh", 4.051, 2.319, 20.057], ["Rh", 2.703, 0.003, 20.096], ["Rh", 0.009, 4.656, 20.05], ["Rh", 1.357, 2.325, 20.066], ["Rh", 0.018, 0.011, 20.054], ["Rh", -2.662, 4.658, 20.056], ["Rh", -1.325, 2.329, 20.033], ["Rh", 4.05, 0.781, 22.266], ["Rh", 1.361, 5.434, 22.263], ["Rh", 2.703, 3.104, 22.26], ["Rh", 1.355, 0.779, 22.264], ["Rh", -1.328, 5.427, 22.261], ["Rh", 0.015, 3.106, 22.257], ["Rh", 6.737, 0.779, 22.259], ["Rh", 4.048, 5.432, 22.261], ["Rh", 5.393, 3.104, 22.256], ["C", 5.357, 4.632, 14.234], ["C", 2.721, 4.635, 16.693], ["C", 2.674, 0.016, 16.674], ["C", 5.407, 0.018, 14.255]]}, "run_times": ["r²SCAN relaxation of a bulk crystal, in our DFT code (1 atoms): 4 s on 8 vCPUs (AMD EPYC).", "r²SCAN relaxation of the bulk crystals on their common plane lattice, in our DFT code (1 atoms): 7 s on 8 vCPUs (AMD EPYC).", "search for the stack's forms with the learned potentials PET-MAD-XS and PET-MAD, 4 runs (94 atoms): 1,021 to 1,324 s each on 16 vCPUs (AMD EPYC, Intel Xeon).", "r²SCAN relaxation of the stack, in our DFT code, 13 runs (93 to 94 atoms): 15 to 21 s each on one H200.", "r²SCAN single point of a strained bulk crystal, in our DFT code (1 atoms): 16 s on 8 vCPUs (AMD EPYC).", "r²SCAN single point, in our DFT code, 5 runs (38 to 94 atoms): 26 to 103 s each on one H200.", "search for the weakest cut with the learned potentials PET-MAD-XS and PET-MAD, 2 runs (94 atoms): 177 to 228 s each on 16 vCPUs (AMD EPYC).", "r²SCAN relaxation of one of the parted halves, in our DFT code, 5 runs (37 to 38 atoms): 54 to 142 s each on 16 vCPUs (AMD EPYC).", "r²SCAN relaxation of one of the parted halves, in our DFT code, 7 runs (39 to 57 atoms): 8 to 11 s each on one H200.", "r²SCAN relaxation of one of the parted halves, in our DFT code (57 atoms): 12 s on one H100.", "r²SCAN single point, in our DFT code (38 atoms): 825 s on 16 vCPUs (AMD EPYC).", "PBEsol relaxation of a bulk crystal, in our DFT code (1 atoms): 9 s on 8 vCPUs (AMD EPYC).", "PBEsol single point, in our DFT code, 3 runs (38 to 94 atoms): 12 to 22 s each on one H200.", "RPBE relaxation of a bulk crystal, in our DFT code (1 atoms): 6 s on 8 vCPUs (AMD EPYC).", "RPBE single point, in our DFT code, 3 runs (38 to 94 atoms): 17 to 30 s each on one H200.", "r²SCAN transmission in our DFT code, 3 runs (184 atoms): 91 to 102 s each on one H200.", "PBEsol transmission in our DFT code (184 atoms): 77 s on one H200.", "LAK transmission in our DFT code (184 atoms): 104 s on one H200."]}